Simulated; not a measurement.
{"formula": "CsAgPdBr6", "space_group": "P312", "property": "spin–orbit splittings at the band edges", "method": {"name": "r²SCAN with spin–orbit coupling", "program": "dft", "known_error": "In our tests on 11 semiconductors with no atom heavier than tellurium, r²SCAN's split-off energies were typically 5% under the measured ones (in Carrier and Wei, arXiv:cond-mat/0403409), while its gaps are usually too narrow, and its spin splittings have had only one test against measurement (Sakano et al., arXiv:1205.3005)."}, "notes": ["The bands, and so the gap, were made self-consistent with spin–orbit coupling, with no atom moved.", "Coordinates of k are in the reciprocal axes of the conventional cell.", "The remaining notes are on the crystal's structure and ground state.", "r²SCAN+rVV10 puts Cu's and Ag's filled d levels too high, so such a compound's gap is typically 1 to 2 eV too narrow, and can close."], "structure": {"cell": {"a": 6.952, "c": 7.844}, "sites": [["Cs", "1a", 0, 0, 0], ["Ag", "1d", "1/3", "2/3", 0.5], ["Pd", "1f", "2/3", "1/3", 0.5], ["Br", "6l", 0.3835, 0.0356, 0.6848]], "relaxed_in": "r²SCAN+rVV10", "starting_structure": "a calculated one from the Alexandria database"}, "values": {"r²SCAN_gap_without_the_coupling_eV": 0.55, "r²SCAN_gap_with_the_coupling_eV": 0.54, "valence_top_at": "near k = (0.33, 0.33, 0.21)", "conduction_bottom_at": "near k = (0.67, −0.33, 0.08)", "valence_spin_splitting_meV": 21, "conduction_spin_splitting_meV": 1}, "ground_state": {"method": "r²SCAN+rVV10", "program": "dft", "energy_above_hull_meV_per_atom": 107, "magnetic_order": "none"}, "notes_on_the_results": {"notes": ["Without the coupling, neither edge is a threefold level that lies clear of the other bands, so no split-off energy is given.", "Spins at the valence edge: the band's two branches lie 21 meV apart, with their spins along [0 0 1]. The edge is a valley away from the k-points at which time reversal makes them meet, so it has no linear coefficient. Of such points the band comes nearest to the edge at Γ, 19 meV lower, near which its branches part by 2αk, with α of 0.06 eV Å along [0 0 1] and next to nothing across it.", "Spins at the conduction edge: the band's two branches lie within 1 meV of each other. The edge is a valley away from the k-points at which time reversal makes them meet, so it has no linear coefficient. Of such points the band comes nearest to the edge at L, 62 meV higher, near which its branches part by 2αk, with α of 0.13 eV Å roughly along [0 1 0], under 0.05 along [2 1 0], and next to nothing at right angles to both."]}, "run_times": {"this_property": ["r²SCAN single point, 2 runs (9 atoms): 13 s (48 k-points) and 27 s (150 k-points) on 4 vCPUs (Intel Xeon).", "r²SCAN single point with band energies, 3 runs (9 atoms, 81 k-points): from 37 s (bands at 39 k-points) to 51 s (bands at 63 k-points) on 4 vCPUs (Intel Xeon), summing to 2.2 min.", "r²SCAN+SOC single point with band energies (9 atoms, 4×4×4 k-mesh, with a search for the band edges over many further k-points): 59 s on 16 vCPUs (Intel Xeon).", "Together these used 27 vCPU-minutes."]}}